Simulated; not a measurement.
{"formula": "Ce3Ti2N6", "space_group": "I4/mmm", "property": "effective masses", "method": {"name": "r²SCAN without spin–orbit coupling or phonons, as the bare bands' conductivity masses, averaged over each edge's carriers at 300 K", "program": "The DFT code and BoltzTraP2 26.3.1"}, "notes": ["A carrier's mass is the harmonic mean over directions.", "The distance to the next band is the least at one k-point, among the states within 0.1 eV of the edge.", "The moments are held in their order, which a real crystal may have lost at 300 K. Another order, even of nearly the same energy, can halve or double a heavy mass.", "Values are capped at 50 mₑ. A heavier mass is only rough, and the interpolation's noise can make it far too light.", "The remaining notes are on the crystal's structure and ground state.", "r²SCAN leaves the 4f electron of trivalent Ce at the Fermi level, which can make an insulator a metal. A partly filled 4f shell has several states in r²SCAN, and a calculation can end in one that is up to 0.1 eV per atom above the lowest.", "Beside the open 4f shell of trivalent Ce, Eu or Yb, the gap in r²SCAN usually opens at the 4f levels, and was 4 to 8 times too narrow in our tests on five oxides.", "r²SCAN can choose the wrong magnetic order, or give one to a crystal that really has none."], "caution": "Some of these results are doubtful; see the notes after them.", "values": {"electron_mass_mₑ": 5.0, "electron_masses_by_direction_mₑ": {"in the ab plane": 3.5, "along c": "over 50"}, "electron_density_of_states_mass_mₑ": 9.8, "effective_density_of_conduction_states_at_300_K_per_cm3": 7.7e+20, "distance_to_the_next_conduction_band_of_its_spin_eV": 0.0, "hole_mass_mₑ": 20, "hole_masses_by_direction_mₑ": {"in the ab plane": 14, "along c": "over 50"}, "hole_density_of_states_mass_mₑ": 20, "effective_density_of_valence_states_at_300_K_per_cm3": 2.3e+21, "distance_to_the_next_valence_band_of_its_spin_eV": 0.0}, "structure": {"cell": {"a": 3.921, "c": 19.418}, "sites": [["Ce", "2a", 0, 0, 0], ["Ce", "4e", 0, 0, 0.1802], ["Ti", "4e", 0, 0, 0.4005], ["N", "4e", 0, 0, 0.3021], ["N", "8g", 0, 0.5, 0.0787]], "relaxed_in": "r²SCAN", "starting_structure": "a calculated one, made by putting other elements into a structure from the Materials Project or the Crystallography Open Database and relaxing it with the learned potential PET-OMat"}, "ground_state": {"method": "r²SCAN", "program": "dft", "energy_above_hull_meV_per_atom": 0, "magnetic_order": "antiferromagnetic"}, "notes_on_the_results": {"notes": ["Electrons: 3.46 mₑ in the ab plane and 52 along c, with a harmonic mean of 5.03. Their density-of-states mass, with all bands and valleys, is 9.83 mₑ. Two bands of one spin meet at the edge, to within 5 meV.", "Holes: 13.7 mₑ in the ab plane and 630 along c, with a harmonic mean of 20.3. Their density-of-states mass, with all bands and valleys, is 20.5 mₑ. At the edge's own wavevector, the next band of its spin lies 0.05 eV lower. Among the states within 0.1 eV of the edge, that vertical distance falls to zero.", "HSE06 puts a band edge in another valley, so the masses may differ from these.", "The gap of these bands, 0.26 eV, is well under HSE06's, 1.28, so their edges may be other states than the real ones, or have other shapes.", "The conduction band may be cerium's 4f, which r²SCAN misplaces.", "The magnetic cell is twice as large as the crystal's primitive cell. That folds the bands, so the next band can be the same one, brought from another wavevector."], "on_the_method": {"known_error": "We have no test on magnets or on bands as narrow as its electrons' and holes', whose masses depend strongly on the functional, and whose real carriers often hop as small polarons."}}, "run_times": {"this_property": ["r²SCAN single point with band energies, 6 runs (22 atoms, 392 k-points, spin-polarised): from 21 s (bands at 28 k-points) to 2.0 min (bands at 320 k-points) on 16 vCPUs, summing to 5.6 min.", "BoltzTraP2, band interpolation and Boltzmann transport (22 atoms, 28 bands, 224 irreducible k-points): 7 s on 4 vCPUs (AMD EPYC).", "Together these used 90 vCPU-minutes."]}}